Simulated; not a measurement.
{"formula": "Cs2RbV3F12", "space_group": "P-1", "property": "band gap and magnetic moments under pressure", "method": {"name": "r²SCAN+U (U = 1 eV on V), from cells of slightly less and more volume with the shape and atoms relaxed, at 0 K", "program": "dft", "known_error": "In our tests of r²SCAN on nine mostly stiff crystals without moments, the gap's dE/d ln V was on average 1.0 eV from the measured one and its dE/dP 7 meV per GPa, though a soft crystal's error per GPa can be many times that, and those tests say nothing of a magnet's slopes."}, "notes": ["The remaining notes are on the crystal's structure and ground state.", "The crystal's structure is within 0.1 Å of space group C2/m.", "In our tests on five chlorides and bromides, the gap in r²SCAN with a U was up to 1.5 eV too narrow. We have tested no fluoride, whose gap may be several eV too narrow.", "r²SCAN+U can choose the wrong magnetic order, or give one to a crystal that really has none.", "With a U, an order of the d orbitals can distort a crystal far more than it really does."], "caution": "The crystal's structure or ground state is in some doubt; see the notes after the results.", "structure": {"cell": {"a": 7.452, "b": 7.494, "c": 7.495, "alpha": 60.28, "beta": 62.68, "gamma": 62.72}, "sites": [["Cs", "2i", 0.1518, 0.6327, 0.6281], ["Rb", "1a", 0, 0, 0], ["V", "1d", 0.5, 0, 0], ["V", "1e", 0.5, 0.5, 0], ["V", "1f", 0.5, 0, 0.5], ["F", "2i", 0.2077, 0.0528, 0.5698], ["F", "2i", 0.208, 0.5693, 0.0521], ["F", "2i", 0.2128, 0.1164, 0.1272], ["F", "2i", 0.4375, 0.1024, 0.7328], ["F", "2i", 0.4401, 0.7218, 0.1016], ["F", "2i", 0.4749, 0.2974, 0.3074]], "relaxed_in": "r²SCAN+U (U = 1 eV on V)", "starting_structure": "a calculated one from the Alexandria database"}, "values": {"gap_slope_with_pressure_meV_per_GPa": -33.7, "gap_slope_with_log_volume_eV": 1.04, "least_direct_gap_slope_with_log_volume_eV": 1.02, "log_moment_slope_with_log_volume": 0.01, "hydrostatic_bulk_modulus_GPa": 30.8}, "ground_state": {"method": "r²SCAN+U", "program": "dft", "energy_above_hull_meV_per_atom": 0, "band_gap_eV": 1.71, "magnetic_order": "ferromagnetic", "kind_of_order_is_decided_in_this_method": false}, "notes_on_the_results": {"notes": ["With 2% less and more volume (steps of 0.02 in ln V), and the shape and atoms relaxed, in the same magnetic order, the pressure changes by +0.65 and −0.59 GPa, which is a bulk modulus of 30.8 GPa. Each 1% of volume changes a by 0.48%, b by 0.25% and c by 0.23%, and the angles too.", "The r²SCAN+U gap changes by −21 meV when squeezed and by +21 meV when stretched, so dE/d ln V is 1.04 eV and dE/dP is −33.7 meV per GPa.", "The gap stays direct, so the least direct gap has nearly the same slope.", "The integral of the spin density's size, which is 0.35 μB per atom, changes by −0.02% when squeezed and by +0.02% when stretched, so d ln m/d ln V is 0.01. The net moment doesn't change.", "The remaining notes are on the crystal's structure and ground state.", "The crystal's relaxation moved far from the starting structure.", "The crystal's relaxation began in space group R-3m with 18 atoms in the primitive cell, and didn't keep that symmetry.", "The magnetic order is undecided, since an order that lay near or below parallel spins in rougher runs has no final run on this structure."]}, "run_times": {"this_property": ["r²SCAN+U relaxation in a fixed cell, 11 runs (18 atoms, 5×5×5 k-mesh, spin-polarised): from 54 s (1 step) to 4.2 min (7 steps) on 16 vCPUs, summing to 24 min.", "r²SCAN+U single point with band energies, 3 runs (18 atoms, 5×5×5 k-mesh, spin-polarised): from 33 s to 52 s (both of those: bands at 38 k-points) on 16 vCPUs, summing to 2.2 min.", "Together these used 7.1 vCPU-hours."]}}